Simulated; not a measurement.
{"formula": "Hf2Ta4C3P3", "space_group": "C2/c", "property": "orbital make-up of the electronic states", "method": {"name": "r²SCAN, with Löwdin's projections of the states", "program": "our DFT code", "known_error": "In our tests on 61 crystals, our DFT code and VASP agreed within 0.05 eV on a centre and 1 point on a share nine times in ten, but another choice of orbitals often changes a share by 10 to 60% of itself, and typically moves a centre by 0.1 eV, or by 0.3 for an early metal's d and 0.7 for a metal's p."}, "notes": ["Our DFT code projects the states on free atoms' orbitals, made orthogonal by Löwdin's method, and our own script averages over energy, so counts and shares are approximate.", "A shell's centre is the mean energy of the middle 80% of its filled states, over all its element's atoms, and its marks are the means around their 10% and 90% points. Its count includes its share of the bonds, so a formally empty shell has one too.", "Energies are from the Fermi level, and states are counted down to −17 eV. A shell may have gaps between its marks, so its centre is a mean and needn't be a level. Weight in a distant band can pull a mark far out, and the centre too.", "Densities of states are of both spins, and are converged to about 5%, except beside narrow peaks and in dips. Those at the Fermi level are averaged over about 0.1 eV, so beside a steep edge they take in its tail.", "The rest of the states lies in shells that aren't named, such as most elements' outer s, or in no orbital, as between the atoms. Most metals' empty p shells aren't projected on, so their neighbours' counts and shares take in part of that weight.", "These states are calculated without spin–orbit coupling, which would split Hf 5d and Ta 5d."], "values": {"filled_shells": {"Hf 5d": {"electrons_per_atom": 3.1, "centre_eV": null, "lower_mark_eV": null, "upper_mark_eV": -1.1}, "Ta 5d": {"electrons_per_atom": 3.9, "centre_eV": -4.1, "lower_mark_eV": null, "upper_mark_eV": -1.0}, "C 2p": {"electrons_per_atom": 3.3, "centre_eV": -4.79, "lower_mark_eV": -6.8, "upper_mark_eV": -3.1}, "P 3p": {"electrons_per_atom": 3.7, "centre_eV": -4.28, "lower_mark_eV": -6.8, "upper_mark_eV": -1.8}}, "states_at_the_fermi_level_per_eV_per_atom": 0.23, "mean_states_per_eV_per_atom_in_ranges_from_the_fermi_level": {"−1.5 to 0 eV": 0.27, "−0.3 to 0 eV": 0.22, "0 to 0.3 eV": 0.27, "0 to 1.5 eV": 0.35}, "shares_at_the_fermi_level_percent": {"Ta 5d": 62, "Hf 5d": 20, "P 3p": 8, "C 2p": 6, "the rest": 5}, "states_at_the_fermi_level_per_eV_per_atom_of_its_element": {"Hf 5d": 0.27, "Ta 5d": 0.42, "C 2p": 0.055, "P 3p": 0.074}}, "structure": {"cell": {"a": 9.961, "b": 5.756, "c": 12.118, "beta": 105.89}, "sites": [["Hf", "8f", 0.0475, 0.0824, 0.8947], ["Ta", "8f", 0.1163, 0.4153, 0.0987], ["Ta", "8f", 0.2178, 0.4174, 0.4013], ["C", "4c", 0.25, 0.25, 0], ["C", "8f", 0.0838, 0.2515, 0.5], ["P", "4e", 0, 0.5738, 0.25], ["P", "8f", 0.1717, 0.0885, 0.2503]], "relaxed_in": "r²SCAN", "starting_structure": "a calculated one from the Open Quantum Materials Database"}, "ground_state": {"method": "r²SCAN", "program": "our DFT code", "energy_above_hull_meV_per_atom": 14, "magnetic_order": "none"}, "notes_on_the_results": {"notes": ["Part of Hf 5d lies far down, among the s bands, which pull its lower mark down to −10.8 eV, and can pull its centre too, which comes out at −4.34 eV, so neither is given as a value.", "Part of Ta 5d lies far down, among the s bands, which pull its lower mark down to −9.7 eV, so that isn't given as a value.", "Within 1.5 eV of the Fermi level the density of states, per eV and atom and averaged over about 0.1 eV, is highest (0.59) at the upper end of that range. Within 1.5 eV of the Fermi level it is lowest (0.12) at −0.50 eV."]}, "run_times": {"this_property": ["Our DFT code, r²SCAN single point with density of states (24 atoms, 147 k-points, 1,014-point k-mesh for the density of states): 2.6 min on 16 vCPUs (Intel Xeon)."]}}